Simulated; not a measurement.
{"formula": "SrZnO2", "space_group": "Pnma", "property": "point defect", "of": {"defect": "interstitial O"}, "method": {"name": "r²SCAN supercell at one k-point, searched from several starting structures in PBEsol, corrected for its size, and set against HSE06's band edges, with the energies of the states that are stable or nearly so from a larger supercell of 192 atoms", "program": "VASP 6.6.1, with our DFT code for the band edges and the permittivity, and pydefect 0.10.1 for the correction", "known_error": "This sort of defect wasn't checked systematically, but donors' levels deeper than 0.1 eV were 0.4 eV from measured ones on average, and anion vacancies' 0.6 eV; formation energies were 0.5 eV off for Schottky and Frenkel pairs, nearly all in halides, and a like calculation of neutral oxygen vacancies was 0.8 eV off; those tests had no larger supercell."}, "notes": ["Charges from +2 to −2 were calculated, in a supercell of 96 atoms whose images lie 11.6 Å apart. There, at one mean-value k-point, away from Γ, VASP relaxed 40 defect structures with PBEsol, and then, with r²SCAN, the best at each charge that the defect held. A relaxation stops, often at its first step in the second functional, once it is predicted to gain under 4 meV more in the first or 8 meV in the second, and that gain is counted. One that runs out of steps may have up to 50 meV left. The size correction (after Kumagai and Oba) uses a static permittivity of 12.0 to 15.2 by axis.", "The remaining notes are on the crystal's structure and ground state.", "The gap in r²SCAN is typically 20 to 30% too narrow, by our tests."], "caution": "Some of these results are doubtful; see the notes after them.", "values": {"host_band_gap_eV": 3.85, "stable_charges": [0, -2], "transition_levels": [{"charges": "0/-2", "above_valence_band_eV": 2.47, "below_conduction_band_eV": 1.38}], "formation_energy_with_fermi_level_at_valence_band_top_eV": {"+1": 1.91, "0": 1.76, "-1": 4.33, "-2": 6.7}, "formation_energy_with_fermi_level_in_mid_gap_eV": 1.76, "growth_for_these_energies": {"favours_the_defect": "most", "chemical_potentials_from_elements_at_0_K_eV": {"O": -1.1}, "in_equilibrium_with": ["O₂ gas at 1000 K and 1 bar"]}, "opposite_growth": {"chemical_potentials_from_elements_at_0_K_eV": {"O": -3.31}, "in_equilibrium_with": ["solid SrO from the Materials Project", "solid Sr₄Zn₅₁ from the Materials Project"], "adds_to_formation_energy_eV": 2.21}, "capture_of_a_carrier": {"charge_before": -2, "captures": "hole", "zero_phonon_line_eV": 2.36, "relaxation_energy_eV": 1.0, "mean_phonon_energy_meV": 33, "huang_rhys_factor": 30.2, "classical_barrier_to_nonradiative_capture_eV": 0.46, "emission_peak_if_radiative_eV": 1.36, "emission_width_at_300_K_eV": 0.57}}, "structure": {"cell": {"a": 5.818, "b": 3.337, "c": 11.331}, "sites": [["Sr", "4c", 0.1924, 0.25, 0.131], ["Zn", "4c", 0.2934, 0.25, 0.8688], ["O", "4c", 0.0489, 0.25, 0.7418], ["O", "4c", 0.2619, 0.25, 0.4585]], "relaxed_in": "r²SCAN", "starting_structure": "a measured one from the Crystallography Open Database"}, "ground_state": {"method": "r²SCAN", "program": "our DFT code", "energy_above_hull_meV_per_atom": 0, "magnetic_order": "none"}, "notes_on_the_results": {"notes": ["Aligned by the mean electrostatic potential, HSE06's valence-band top lies 0.82 eV below r²SCAN's, and its conduction-band bottom 0.24 eV above r²SCAN's, whose gap is 2.78 eV with the supercell's settings. Unless it is said below, a deep level stays put while those edges move, so its depth changes by that edge's shift.", "With r²SCAN, VASP also relaxed the states that are stable or nearly so in a larger supercell, of 192 atoms whose images lie 15.1 Å apart, and corrected them likewise. That changed their energies by −0.03 eV at +1, −0.01 eV at 0, −0.03 eV at −1 and −0.05 eV at −2. The results include those changes, while the structures, the relaxation that follows a capture and any other state's energy are the first cell's. Counting from the valence-band top, the first cell alone gave (0/−2) at 2.48 eV.", "The level (0/−2) takes more than one electron at once (negative U), and there the charge −1 lies 0.10 eV higher. No positive state was found to be stable in the gap (though the crossing (+1/0) lies only 0.14 eV inside the valence band).", "At a charge of −2, it has 2 Zn at 2.10 to 2.23 Å and 3 Sr at 2.28 to 2.60 Å, and 2 O atoms have moved 1.0 to 1.1 Å away from it. At a charge of 0, it has 1 O at 1.51 Å.", "At a charge of +2 it or the atoms near it can rearrange, but the best such structure that was found misses being stable by 0.42 eV where it comes nearest: it has 1 O at 1.41 Å, and 2 Zn atoms have moved 0.7 to 0.9 Å off their sites.", "From its element at 0 K, whatever else that would form, it costs 1.10 eV less.", "At a charge of −2 the defect can capture a hole from the valence-band top, which frees 2.36 eV. The atoms then move, by 4.7 amu^½ Å in mass-weighted distance, and give 1.00 eV to phonons, so the emission peaks at 1.36 eV. Of that relaxation, 0.29 eV is the correction for the cell's size, mostly for the ions' polarisation beyond it. The motion and its forces are only those within the cell. By the forces that set off that motion, the phonons' mean energy is 33 meV, and so the Huang–Rhys factor is 30. That makes the band 0.43 eV wide at half its height in the cold, and 0.57 eV at 300 K. The two states' parabolas cross 0.46 eV up, which is the classical barrier to capture without light. Any error in HSE06's gap passes into these energies. This capture is at the level (−1/−2), 2.36 eV above the valence-band top and 1.48 eV below the conduction-band bottom. That isn't among the levels above, since the state at a charge of −1 misses being stable by 0.10 eV where it comes nearest. In that state, with one unpaired electron and 85% of the atoms' spin on two O, it has 2 Zn at 2.16 to 2.41 Å, 2 O at 2.19 to 2.63 Å and 3 Sr at 2.34 to 2.64 Å, and one O atom has moved 0.9 Å away from it. Stiff modes rule the phonons' mean energy, so the Huang–Rhys factor is a lower bound. In our tests in GaN, this method's emission peaks were 0.15 to 0.9 eV too low.", "These numbers aren't settled, and are only for information. With the Fermi level at the valence-band top, the formation energy came out at 2.18 eV at a charge of +2.", "O₂ is taken as no richer than at 1000 K and 1 bar, and all else is at 0 K. With the Fermi level less than 0.50 eV below the conduction-band bottom its energy is below zero, so it would form until it had pushed the Fermi level back.", "At a charge of +1, where it isn't stable, the last carriers may be the band's own, which only so small a cell holds near the defect. Each charge's spin was chosen at a k-point that splits degenerate levels, and in PBEsol unless another came close there, so a higher one may be the true one. Only its likeliest places were calculated, so a lower one may have been missed. Only the nearest neighbours are listed, so longer bonds may be left out. HSE06 often makes so wide a gap too narrow, by a few tenths of an eV or, in the widest, by over 2 eV, so levels may lie further from one edge or both than is given, and one just inside the true gap may be missed. The edges' error also passes into the formation energies of charged states, and of those with a shallow or localised carrier.", "The remaining notes are on the crystal's structure and ground state.", "Learned potentials relaxed some other structures of this formula and put them higher, and DFT didn't calculate them, so one may still be lower."]}, "run_times": {"this_property": ["Our DFT code, r²SCAN single point (16 atoms, 40 k-points): 11 s on 4 vCPUs (Intel Xeon 6975P-C).", "Our DFT code, HSE06 single point with band energies (16 atoms, 40 k-points, bands at 3 k-points): 47 s on 16 vCPUs (AMD EPYC 9R45).", "Our DFT code, r²SCAN single point with band energies (16 atoms, 135 k-points, bands at 4 k-points): 17 s on 4 vCPUs (Intel Xeon 6975P-C).", "Our DFT code, r²SCAN DFPT Γ-point phonons, permittivity and Born charges with their ground state (16 atoms, 64 k-points, further k-points of its own for the field's response): 5 s on one H100 GPU.", "pydefect, finite-size charge corrections, 38 runs: 2 to 3 s each on 4 vCPUs, summing to 81 s.", "Its runs, timed or not, include those on the perfect crystal, and any on an element, but not those behind its hull of competing phases."]}}